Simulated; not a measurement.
{"material": "amorphous Al₅₀Sr₃₂Ti₁₈ oxide", "nominal_atomic_percent": {"Al": 20.58, "O": 58.85, "Sr": 13.17, "Ti": 7.41}, "how_its_cells_were_made": "The learned potential PET-MAD-S 1.6 cooled 6 melts of about 97 atoms (starting temperature 3400 to 4200 K) at 75 to 92 K/ps, with its pressure corrected to DFT's, to 45% of their starting temperature, and then to 300 K in a few ps. VASP, in r²SCAN+rVV10 without spin, then relaxed each glass's atoms and volume at 0 K. Springs kept the hot anions from pairing. So fast a quench leaves more disorder than a real glass has, and the composition may really crystallise or unmix.", "cell": "Number 2 of 6. One cell's values scatter about the glass's.", "atoms_in_the_cell": {"Al": 20, "O": 59, "Sr": 13, "Ti": 8}, "structure": {"method": "A learned potential's quench, last relaxed in r²SCAN+rVV10 by our DFT code.", "cubic_cell_side_angstrom": 10.962, "positions_angstrom": {"Al": [[2.22, 1.72, 10.32], [6.78, 5.64, 5.01], [5.37, 2.75, 5.61], [0.65, 3.42, 1.18], [9.04, 3.75, 0.31], [4.77, 7.96, 1.44], [2.01, 7.22, 2.2], [7.67, 6.87, 0.03], [8.5, 2.82, 5.2], [0.29, 3.31, 6.3], [1.39, 4.8, 3.85], [0.17, 4.37, 9.46], [4.44, 10.86, 1.29], [1.34, 7.55, 8.96], [2.68, 2.95, 7.47], [4.94, 1.37, 8.42], [5.0, 10.32, 3.93], [3.13, 10.14, 10.04], [10.78, 6.8, 0.14], [9.12, 8.73, 9.05]], "O": [[0.74, 1.57, 1.32], [0.96, 7.88, 1.02], [10.64, 7.96, 9.63], [9.09, 1.61, 4.05], [3.96, 7.27, 6.45], [1.86, 3.87, 2.42], [4.76, 2.68, 4.0], [0.94, 3.66, 7.94], [7.59, 2.72, 0.59], [9.39, 9.17, 4.5], [8.9, 0.28, 6.43], [6.97, 9.11, 6.14], [9.33, 10.37, 9.53], [9.14, 0.17, 1.56], [7.64, 7.94, 9.58], [4.02, 9.28, 0.52], [7.86, 5.09, 10.96], [7.79, 4.26, 4.41], [2.69, 8.0, 3.68], [2.6, 8.69, 9.15], [6.16, 10.95, 1.33], [0.18, 3.98, 4.71], [4.2, 9.67, 5.36], [2.83, 5.0, 4.81], [3.35, 4.6, 7.53], [9.55, 2.97, 6.6], [7.67, 7.03, 4.08], [9.26, 8.26, 7.35], [5.17, 6.29, 4.41], [4.3, 1.98, 6.79], [9.8, 3.06, 9.81], [1.24, 6.01, 9.8], [9.86, 5.37, 8.48], [5.64, 4.46, 6.06], [3.88, 0.16, 2.91], [1.65, 2.09, 6.22], [1.51, 0.23, 9.58], [1.0, 7.23, 7.26], [10.6, 4.98, 0.4], [4.31, 10.69, 8.85], [1.49, 3.34, 10.56], [7.34, 6.42, 6.54], [0.84, 6.3, 3.17], [9.19, 7.3, 0.92], [9.9, 6.51, 5.55], [6.1, 2.43, 9.27], [6.34, 7.4, 1.02], [6.55, 10.95, 4.3], [3.28, 2.24, 8.98], [5.19, 8.72, 3.09], [5.77, 5.17, 9.48], [6.4, 0.3, 7.76], [4.85, 3.68, 0.7], [3.54, 6.67, 1.5], [9.89, 3.24, 1.9], [0.25, 0.27, 3.55], [6.99, 2.11, 5.83], [3.34, 0.71, 0.24], [0.44, 10.32, 6.1]], "Sr": [[0.07, 10.07, 0.34], [7.7, 9.1, 2.47], [5.63, 8.49, 8.1], [2.33, 1.72, 3.7], [7.63, 4.38, 7.96], [0.7, 8.11, 4.99], [3.42, 4.98, 10.06], [4.32, 4.66, 2.74], [10.37, 1.14, 8.27], [6.76, 1.9, 2.73], [7.44, 0.62, 10.38], [9.41, 5.6, 3.08], [2.62, 10.67, 7.03]], "Ti": [[6.24, 3.8, 10.6], [7.14, 0.09, 6.17], [4.22, 7.92, 4.63], [4.01, 5.47, 6.12], [10.23, 6.67, 7.3], [8.21, 7.86, 5.66], [10.14, 1.34, 2.42], [10.08, 10.79, 5.01]]}}, "density": {"method": "The volume that VASP's r²SCAN+rVV10 gave after the learned potential's quench.", "known_error": "It was 4% from the measured density (root mean square) in 45 oxide glasses and dense films.", "g_per_cm3": 3.79}, "thermal_conductivity": {"method": "Calculated by the harmonic theory of Allen and Feldman, in r²SCAN+rVV10 without spin, by our plane-wave PAW DFT code. That relaxed the cell's atoms again at its volume, to 0.003 eV/Å, and found its force constants by perturbation theory, at 500 eV and Γ. They were interpolated to 4×4×4 wavevectors, with the long-ranged forces of the Born charges. A mode's diffusivity sums its couplings to the others by the heat flux, and we gave that sum's delta function a Gaussian's standard deviation of 1.2 meV, which is four spacings of the lower half of the modes. The modes have Bose–Einstein statistics, and the structure is frozen at every temperature. Anharmonicity, the long free paths of sound waves, any electrons' heat and a film's interfaces are left out.", "known_error": "It usually reads low, and it failed its check on films. For about 55 bulk oxide glasses at room temperature, it gave a median 0.8 of the measured value, and 0.65 to 1.1 for eight in ten. About a quarter of those were measured as diffusivities, which we multiplied by our own heat capacities. For 19 oxide and nitride films the median was 0.8 too, but that range was 0.5 to 1.6, and it predicted the changes between one laboratory's films no better than assuming none. In–Zn and In–Ga–Zn oxides read 0.45 to 0.75, and no oxide of Hf or Zr could be checked. Other temperatures are nearly unchecked, and the cold values can be much lower still, as Si₃N₄'s was at 100 K.", "at_300_k_w_per_m_k": 0.862, "along_x_y_and_z_at_300_k_w_per_m_k": [0.971, 0.829, 0.785], "by_temperature_w_per_m_k": {"100 K": 0.415, "150 K": 0.584, "200 K": 0.707, "250 K": 0.796, "300 K": 0.862, "400 K": 0.946, "500 K": 0.994, "600 K": 1.02}}, "dielectric_response": {"method": "Perturbation theory in r²SCAN+rVV10 by our DFT code, on a shifted 2×2×2 mesh, with the ions' part from the harmonic modes at Γ. One soft mode can dominate that part in a cell.", "known_error": "These weren't themselves checked against measurements. In 356 oxide cells both constants were a median 2% above those of a method in VASP, whose static constant erred by about 25% against measured oxides. That one was 1.6 to 1.8 times too high for five of nine films with much La or Zr, and only 0.4 to 0.6 of the four highest measured constants, those of Nb₂O₅, SrTa₂O₆, LaLuO₃ and a bismuth borate.", "electronic_dielectric_constant": 3.24, "static_dielectric_constant": 12.1, "mean_born_charges_e": {"Al": 2.72, "O": -2.0, "Sr": 2.52, "Ti": 3.88}}, "run_times": ["r²SCAN+rVV10 relaxation, perturbation theory with a field and Allen–Feldman sums in our DFT code (100 atoms): 505 s on 16 vCPUs (AMD EPYC)."]}